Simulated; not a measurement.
{"formula": "Ba3Pd4Au4", "space_group": "I-43m", "property": "Bader charges", "method": {"name": "r²SCAN, with Bader's analysis of the density", "program": "our DFT code", "known_error": "In our tests on over 100 crystals, our DFT code's and VASP's mean charges of an element differed by 0.01 e in the median, and by about 0.3 e at most, in perchlorates, where our DFT code's match a calculation with all the electrons."}, "notes": ["A Bader charge is not an oxidation state: in a salt it's usually smaller, and in an alloy it also counts how the atoms share the space.", "Our own script averages the atoms' charges, and gives any maximum of the density on a bond between two like atoms of a non-metal or metalloid to those atoms.", "Electrons between the atoms, as in an electride, count as an atom's unless the density has a maximum there.", "The values leave out spin–orbit coupling."], "values": {"mean_charges_e": {"Ba": 1.36, "Pd": -0.28, "Au": -0.75}, "mean_basin_volumes_Å3": {"Ba": 27.6, "Pd": 19.3, "Au": 29.3}}, "structure": {"cell": {"a": 8.216}, "sites": [["Ba", "6b", 0, 0.5, 0.5], ["Pd", "8c", 0.1187, 0.1187, 0.1187], ["Au", "8c", 0.3019, 0.3019, 0.3019]], "relaxed_in": "r²SCAN", "starting_structure": "a calculated one from the Alexandria database"}, "ground_state": {"method": "r²SCAN", "program": "our DFT code", "energy_above_hull_meV_per_atom": 62, "magnetic_order": "none"}, "run_times": {"this_property": ["Our DFT code, r²SCAN single point with Bader charges (11 atoms, 7×7×7 k-mesh): 71 s on 4 vCPUs (Intel Xeon)."]}}